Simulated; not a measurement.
{"formula": "In2AsP", "space_group": "I-42d", "property": "point defect", "of": {"defect": "interstitial H"}, "method": {"name": "r²SCAN+rVV10 supercell at one k-point, searched from several starting structures in PBEsol, corrected for its size, and set against HSE06's band edges", "program": "VASP 6.6.1, with our DFT code for the band edges and the permittivity, and pydefect 0.10.1 for the correction", "known_error": "Hydrogen's levels were 0.07 eV from measured ones on average in eight semiconductors; formation energies were 0.5 eV off for Schottky and Frenkel pairs, nearly all in halides, and a like calculation of neutral oxygen vacancies was 0.8 eV off."}, "notes": ["Charges from +1 to −1 were calculated, in a supercell of 48 atoms whose images lie 11.2 Å apart. There, at one mean-value k-point, away from Γ, VASP relaxed twelve defect structures with PBEsol, and then, with r²SCAN+rVV10, the best at each charge that the defect held. A relaxation stops, often at its first step in the second functional, once it is predicted to gain under 4 meV more in the first or 8 meV in the second, and that gain is counted. One that runs out of steps may have up to 50 meV left. The size correction (after Kumagai and Oba) uses a static permittivity of 13.9.", "H₂ is taken as no richer than at 1000 K and 1 bar, and all else is at 0 K.", "Only its likeliest places were calculated, so a lower one may have been missed. Only the nearest neighbours are listed, so longer bonds may be left out."], "caution": "The crystal's structure or ground state is in some doubt; see the notes after the results.", "values": {"host_band_gap_eV": 0.91, "stable_charges": [1, 0], "transition_levels": [{"charges": "+1/0", "above_valence_band_eV": 0.9, "below_conduction_band_eV": 0.01, "kind": "shallow donor"}], "formation_energy_with_fermi_level_at_valence_band_top_eV": {"+1": 0.99, "0": 1.89, "-1": 3.0}, "formation_energy_with_fermi_level_in_mid_gap_eV": 1.44, "growth_for_these_energies": {"favours_the_defect": "most", "chemical_potentials_from_elements_at_0_K_eV": {"H": -0.71}, "in_equilibrium_with": ["H₂ gas at 1000 K and 1 bar"]}}, "structure": {"cell": {"a": 5.984, "c": 11.958}, "sites": [["In", "8d", 0.2606, 0.25, 0.125], ["As", "4a", 0, 0, 0], ["P", "4b", 0, 0, 0.5]], "relaxed_in": "r²SCAN+rVV10", "starting_structure": "a calculated one from the Alexandria database"}, "ground_state": {"method": "r²SCAN+rVV10", "program": "our DFT code", "energy_above_hull_meV_per_atom": 2, "magnetic_order": "none"}, "notes_on_the_results": {"notes": ["Aligned by the mean electrostatic potential, HSE06's valence-band top lies 0.18 eV below r²SCAN+rVV10's, and its conduction-band bottom 0.14 eV above r²SCAN+rVV10's, whose gap is 0.59 eV with the supercell's settings. Unless it is said below, a deep level stays put while those edges move, so its depth changes by that edge's shift.", "The level (+1/0) is shallow: no deeper state of its electron was found by a search that began in PBEsol, and a hydrogen-like model with a calculated band mass of 0.069 free-electron masses binds it by under 0.01 eV. No negative state was found to be stable in the gap (though the crossing (+1/−1) lies only 0.10 eV inside the conduction band).", "At a charge of +1, it has 1 P at 1.41 Å.", "At a charge of −1 it or the atoms near it can rearrange, but the best such structure that was found misses being stable by 0.20 eV where it comes nearest: it has 2 In at 2.03 to 2.10 Å.", "The remaining notes are on the crystal's structure and ground state.", "At its size, the gap in r²SCAN+rVV10 is typically 20 to 40% too narrow, by our tests, and can be under half the real one."]}, "run_times": {"this_property": ["Our DFT code, r²SCAN single point, 2 runs (8 atoms): 8 s (75 k-points) and 11 s (200 k-points) on 4 vCPUs (AMD EPYC).", "Our DFT code, r²SCAN single point with band energies, 3 runs (8 atoms): from 8 s (147 k-points, bands at 3 k-points) to 22 s (147 k-points, bands at 70 k-points) on 4 vCPUs (AMD EPYC), summing to 42 s.", "Our DFT code, HSE06 single point (8 atoms, 75 k-points): 27 s on 16 vCPUs (AMD EPYC).", "Our DFT code, r²SCAN DFPT Γ-point phonons, permittivity and Born charges with their ground state (8 atoms, 200 k-points, further k-points of its own for the field's response): 44 s on 16 vCPUs (AMD EPYC).", "pydefect, finite-size charge corrections, 14 runs: 2 to 3 s each on 4 vCPUs, summing to 29 s.", "Its runs, timed or not, include those on the perfect crystal, and any on an element, but not those behind its hull of competing phases."]}}